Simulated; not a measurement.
{"series": "The resistivity of foreign atoms on the Al site 12c of Al5Mo", "what_changes": "the foreign element", "about": "These values are gathered from the members' own records, and the series may have further members that aren't given here. A pair of members is compared in the methods that have both. The methods disagree on it if two put it in opposite orders, each by more than any stated margin, and it's otherwise too close to tell if one is within that margin. Signs are counted likewise. A percentage is null where the mean size is within the margin. Agreement between methods doesn't show that they're right.", "quantities": [{"quantity": "the added resistivity in the dilute limit, in µΩ·cm per at.%, as a mean over directions", "methods_and_checks": ["The cold residual resistivity of a lone relaxed defect, by plane-wave PAW DFT, with no spin–orbit coupling. This method passed its lab check on elemental metals. The main method differed from the measured residual resistivities of 67 solutes and vacancies, in 12 elemental metals, by 30% on average, where our limit for passing is 35%. The 6 vacancies were off by a factor of 1.6 on average (5 too high), and the 12 solutes in cobalt by a factor of 1.6 on average (11 too low). The worst was a magnetic solute, too low by a factor of 4.9 in r²SCAN, but within a quarter in three other functionals. The main method differed from 6 less certain values, among them Ru's only two, by a factor of 2.3 on average. We found no measurement for Rh, Ir or a compound."], "members": [{"member": "C begun on the Al site 12c, with a host atom displaced", "note": "A host atom has moved 2.52 Å from its site, so the name says only how the defect began, and the method is less reliable for it. Another form lies within 0.04 eV, and may be the real one.", "r²SCAN": 53.2, "PBEsol": 52.8, "RPBE": 53.4, "LAK": 53.6}, {"member": "N in a hole 2.3 Å from a vacancy on the Al site 12c", "note": "In r²SCAN it lies 0.3 eV above two separate defects, N between the sites and a vacancy on the Al site 12c, so it's probably only metastable against parting into those.", "r²SCAN": 29.0, "PBEsol": 29.6, "RPBE": 29.9, "LAK": 28.1}, {"member": "O in a hole 2.3 Å from a vacancy on the Al site 12c", "r²SCAN": 27.5, "PBEsol": 28.1, "RPBE": 28.5, "LAK": 27.2}, {"member": "Cl", "r²SCAN": 39.9, "PBEsol": 40.3, "RPBE": 40.5, "LAK": 39.2}], "agreement": {"margin": 0.1, "all methods": {"on_each_member's_sign": {"agree": 4, "disagree": 0}, "on_each_pair's_order": {"agree": 6, "disagree": 0}}, "PBEsol against r²SCAN": {"on_each_member's_sign": {"agree": 4, "disagree": 0}, "on_each_pair's_order": {"agree": 6, "disagree": 0}, "mean_difference": 0.3, "mean_absolute_difference_as_percent_of_the_mean_size": 1.3, "mean_absolute_difference_in_changes_between_members_as_percent_of_their_mean_size": 3.6}, "RPBE against r²SCAN": {"on_each_member's_sign": {"agree": 4, "disagree": 0}, "on_each_pair's_order": {"agree": 6, "disagree": 0}, "mean_difference": 0.675, "mean_absolute_difference_as_percent_of_the_mean_size": 1.8, "mean_absolute_difference_in_changes_between_members_as_percent_of_their_mean_size": 3.1}, "LAK against r²SCAN": {"on_each_member's_sign": {"agree": 4, "disagree": 0}, "on_each_pair's_order": {"agree": 6, "disagree": 0}, "mean_difference": -0.375, "mean_absolute_difference_as_percent_of_the_mean_size": 1.5, "mean_absolute_difference_in_changes_between_members_as_percent_of_their_mean_size": 4.9}}}]}